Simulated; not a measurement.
{"material": "amorphous Al₀.₈Sm₀.₂O₁.₀₉N₀.₂₇ on GaN", "family": "amorphous insulators on GaN and silicon carbide", "design": {"channel": "GaN", "host": "Al", "guest": "Sm", "share": 0.2, "nitrogen": 0.2}, "what": "one periodic stack of amorphous Al₀.₈Sm₀.₂O₁.₀₉N₀.₂₇ and GaN(0001), with two interfaces", "formula": "Al44Ga120Sm11H18N137O66", "method": "Quenched from the melt with the learned potential PET-MAD, and partly relaxed in r²SCAN (our DFT code) with the channel's inner planes held. The barriers use this stack's line-up, HSE06 edges for the channel, and dielectric-dependent PBE0 edges for the vibrating glass. The channel is two mirrored halves, whose backs are capped with hydrogen and face each other across a gap.", "check_against_measurements": {"summary": "Barriers for holes were compared with 18 photoemission values from three groups, mostly of simple oxides on GaN. A change of insulator within one group's values was 0.63 eV off, against 1.03 eV for predicting no change, but among the metal oxides alone it was hardly better than predicting no change. Barriers for electrons failed the same check (1.6 eV off, no better than no change), and oxynitrides, the interface's own dipole and the other properties are unchecked.", "properties": {"barrier for holes": {"bar": "missed, with an error in a change of 0.63 eV, where 0.5 was allowed and predicting no change gives 1.03", "least_change_taken_as_resolved": "0.65 eV"}}, "failed": {"barrier for electrons": "an error in a change of 1.63 eV, against a bar of 0.50 and 1.60 for predicting no change"}}, "known_limit": "Against 12 measured cases on GaN and SiC, ten of this method's conduction edges were within about 0.8 eV, as often high as low. MgO's was about 3 eV too low, and that of an oxide of Al and Ti 1.5 eV too high. So a change in the barrier for electrons between insulators was no better than predicting none. Where our DFT code holds a lanthanide's 4f shell in the core, it uses pslibrary's PAW files with an added f projector. That projector was set by agreement with VASP, so a repeat in VASP isn't wholly independent.", "caveats": ["The learned potential treated Sm as Y. DFT has Sm with its 4f shell in the core, so the edges leave out any 4f levels.", "By our own rule, a cell is partly crystallised if its cations' strongest Bragg peak is over half a perfect crystal's. Glassy ones have 0.15 to 0.4 of it, and some lie between.", "The hybrid's gaps of these glasses can miss those of real films by about 2 eV either way. Silica's is 9.9 eV against a measured 8.9 (Afanas'ev and Stesmans, 2000), and MgO's barriers on GaN are 2.3 eV for holes and 0.1 for electrons, against a measured 1.2 and 2.8 (Supardan and colleagues, 2019)."], "against_photoemission": "This very pair wasn't compared. In the check's Al₂O₃ on GaN, the insulator's conduction edge over the channel's valence edge is 0.13 eV above the median of 3 series of measurements (whose values span 0.8 eV), and the barrier for holes is within 0.1 eV of the median of 2 series of measurements (whose values span 0.8 eV). Nitrogen moves the valence edge, and this design may miss by another amount.", "quench_ps": 13.8, "partly_crystallised": false, "strongest_bragg_peak_of_the_cations": 0.153, "barriers_ev": {"electrons": 1.205, "holes": 1.023}, "r2scan_gap_at_one_k_point_ev": 1.958, "largest_force_left_ev_angstrom": 0.162, "structure_from_learned_potential": {"lattice_angstrom": [[9.567, 5.524, 0.0], [-9.567, 5.524, 0.0], [0.0, 0.0, 46.004]], "sites_fractional": [["Ga", 0.006, 0.5011, 0.6096], ["Ga", 0.1669, 0.8337, 0.6062], ["Ga", 0.0005, 0.0033, 0.6079], ["Ga", 0.1615, 0.326, 0.6129], ["Ga", 0.3365, 0.6617, 0.6084], ["Ga", 0.3397, 0.1566, 0.6137], ["Ga", 0.4902, 0.4878, 0.6094], ["Ga", 0.6678, 0.8268, 0.6071], ["Ga", 0.4984, 0.9945, 0.6097], ["Ga", 0.677, 0.3386, 0.6083], ["Ga", 0.8332, 0.6665, 0.6086], ["Ga", 0.8225, 0.1579, 0.6145], ["N", 0.1713, 0.6664, 0.5955], ["N", 0.3366, 0.9967, 0.5947], ["N", 0.1744, 0.1663, 0.5974], ["N", 0.3263, 0.4905, 0.5957], ["N", 0.501, 0.8291, 0.5954], ["N", 0.5028, 0.3288, 0.5969], ["N", 0.6602, 0.6557, 0.5957], ["N", 0.8313, 0.999, 0.5956], ["N", 0.6652, 0.1642, 0.5965], ["N", 0.842, 0.5052, 0.5948], ["N", 0.9974, 0.8343, 0.5945], ["N", 0.9934, 0.3264, 0.5981], ["Ga", 0.1671, 0.6661, 0.553], ["Ga", 0.3346, 0.0011, 0.553], ["Ga", 0.169, 0.1676, 0.5545], ["Ga", 0.3318, 0.498, 0.5534], ["Ga", 0.4998, 0.8332, 0.553], ["Ga", 0.4999, 0.3321, 0.5541], ["Ga", 0.6657, 0.6647, 0.5531], ["Ga", 0.8334, 0.0011, 0.5533], ["Ga", 0.6673, 0.166, 0.5539], ["Ga", 0.8347, 0.5008, 0.5529], ["Ga", 0.9994, 0.8337, 0.5526], ["Ga", 0.9987, 0.3315, 0.5548], ["N", 0.0, 0.5, 0.5395], ["N", 0.1667, 0.8333, 0.5395], ["N", 0.0, 0.0, 0.5395], ["N", 0.1667, 0.3333, 0.5395], ["N", 0.3333, 0.6667, 0.5395], ["N", 0.3333, 0.1667, 0.5395], ["N", 0.5, 0.5, 0.5395], ["N", 0.6667, 0.8333, 0.5395], ["N", 0.5, 0.0, 0.5395], ["N", 0.6667, 0.3333, 0.5395], ["N", 0.8333, 0.6667, 0.5395], ["N", 0.8333, 0.1667, 0.5395], ["Ga", 0.0, 0.5, 0.497], ["Ga", 0.1667, 0.8333, 0.497], ["Ga", 0.0, 0.0, 0.497], ["Ga", 0.1667, 0.3333, 0.497], ["Ga", 0.3333, 0.6667, 0.497], ["Ga", 0.3333, 0.1667, 0.497], ["Ga", 0.5, 0.5, 0.497], ["Ga", 0.6667, 0.8333, 0.497], ["Ga", 0.5, 0.0, 0.497], ["Ga", 0.6667, 0.3333, 0.497], ["Ga", 0.8333, 0.6667, 0.497], ["Ga", 0.8333, 0.1667, 0.497], ["N", 0.1667, 0.6667, 0.4831], ["N", 0.3333, 1.0, 0.4831], ["N", 0.1667, 0.1667, 0.4831], ["N", 0.3333, 0.5, 0.4831], ["N", 0.5, 0.8333, 0.4831], ["N", 0.5, 0.3333, 0.4831], ["N", 0.6667, 0.6667, 0.4831], ["N", 0.8333, 1.0, 0.4831], ["N", 0.6667, 0.1667, 0.4831], ["N", 0.8333, 0.5, 0.4831], ["N", 0.0, 0.8333, 0.4831], ["N", 1.0, 0.3333, 0.4831], ["Ga", 0.1667, 0.6667, 0.4405], ["Ga", 0.3333, 1.0, 0.4405], ["Ga", 0.1667, 0.1667, 0.4405], ["Ga", 0.3333, 0.5, 0.4405], ["Ga", 0.5, 0.8333, 0.4405], ["Ga", 0.5, 0.3333, 0.4405], ["Ga", 0.6667, 0.6667, 0.4405], ["Ga", 0.8333, 1.0, 0.4405], ["Ga", 0.6667, 0.1667, 0.4405], ["Ga", 0.8333, 0.5, 0.4405], ["Ga", 0.0, 0.8333, 0.4405], ["Ga", 1.0, 0.3333, 0.4405], ["N", 0.0, 0.5, 0.4266], ["N", 0.1667, 0.8333, 0.4266], ["N", 0.0, 0.0, 0.4266], ["N", 0.1667, 0.3333, 0.4266], ["N", 0.3333, 0.6667, 0.4266], ["N", 0.3333, 0.1667, 0.4266], ["N", 0.5, 0.5, 0.4266], ["N", 0.6667, 0.8333, 0.4266], ["N", 0.5, 0.0, 0.4266], ["N", 0.6667, 0.3333, 0.4266], ["N", 0.8333, 0.6667, 0.4266], ["N", 0.8333, 0.1667, 0.4266], ["Ga", 0.0, 0.5, 0.3841], ["Ga", 0.1667, 0.8333, 0.3841], ["Ga", 0.0, 0.0, 0.3841], ["Ga", 0.1667, 0.3333, 0.3841], ["Ga", 0.3333, 0.6667, 0.3841], ["Ga", 0.3333, 0.1667, 0.3841], ["Ga", 0.5, 0.5, 0.3841], ["Ga", 0.6667, 0.8333, 0.3841], ["Ga", 0.5, 0.0, 0.3841], ["Ga", 0.6667, 0.3333, 0.3841], ["Ga", 0.8333, 0.6667, 0.3841], ["Ga", 0.8333, 0.1667, 0.3841], ["N", 0.1667, 0.6667, 0.3702], ["N", 0.3333, 1.0, 0.3702], ["N", 0.1667, 0.1667, 0.3702], ["N", 0.3333, 0.5, 0.3702], ["N", 0.5, 0.8333, 0.3702], ["N", 0.5, 0.3333, 0.3702], ["N", 0.6667, 0.6667, 0.3702], ["N", 0.8333, 1.0, 0.3702], ["N", 0.6667, 0.1667, 0.3702], ["N", 0.8333, 0.5, 0.3702], ["N", 0.0, 0.8333, 0.3702], ["N", 1.0, 0.3333, 0.3702], ["H", 0.3333, 1.0, 0.348], ["H", 0.1667, 0.1667, 0.348], ["H", 0.3333, 0.5, 0.348], ["H", 0.5, 0.8333, 0.348], ["H", 0.6667, 0.6667, 0.348], ["H", 0.6667, 0.1667, 0.348], ["H", 0.8333, 0.5, 0.348], ["H", 0.0, 0.8333, 0.348], ["H", 1.0, 0.3333, 0.348], ["Ga", 0.9988, 0.4978, 0.0011], ["Ga", 0.1656, 0.8349, 0.9976], ["Ga", 0.0026, 0.0026, 0.0015], ["Ga", 0.1685, 0.3352, 0.9993], ["Ga", 0.3317, 0.6683, 0.9975], ["Ga", 0.3383, 0.1711, 0.0026], ["Ga", 0.4943, 0.4989, 0.9964], ["Ga", 0.6607, 0.8301, 0.0017], ["Ga", 0.5001, 0.0065, 0.0008], ["Ga", 0.6677, 0.3362, 0.9981], ["Ga", 0.8341, 0.6673, 0.9991], ["Ga", 0.8324, 0.1683, 0.0021], ["N", 0.1652, 0.6686, 0.0125], ["N", 0.3292, 0.999, 0.0146], ["N", 0.1689, 0.1701, 0.0142], ["N", 0.3329, 0.5034, 0.0136], ["N", 0.4958, 0.8354, 0.0137], ["N", 0.5036, 0.3391, 0.0136], ["N", 0.6652, 0.6641, 0.013], ["N", 0.8321, 0.9989, 0.0133], ["N", 0.6673, 0.1707, 0.0147], ["N", 0.8336, 0.5009, 0.0136], ["N", 0.9995, 0.8336, 0.0136], ["N", 0.0012, 0.3324, 0.0147], ["Ga", 0.1674, 0.6675, 0.0556], ["Ga", 0.3322, 0.9991, 0.0566], ["Ga", 0.1673, 0.1679, 0.0567], ["Ga", 0.334, 0.5008, 0.0556], ["Ga", 0.4986, 0.8333, 0.0562], ["Ga", 0.5015, 0.3354, 0.056], ["Ga", 0.6662, 0.665, 0.0557], ["Ga", 0.8332, 0.9996, 0.0566], ["Ga", 0.6664, 0.1676, 0.0567], ["Ga", 0.8329, 0.4998, 0.0561], ["Ga", 0.0002, 0.8327, 0.0561], ["Ga", 0.001, 0.3336, 0.0568], ["N", 0.0, 0.5, 0.0704], ["N", 0.1667, 0.8333, 0.0704], ["N", 0.0, 0.0, 0.0704], ["N", 0.1667, 0.3333, 0.0704], ["N", 0.3333, 0.6667, 0.0704], ["N", 0.3333, 0.1667, 0.0704], ["N", 0.5, 0.5, 0.0704], ["N", 0.6667, 0.8333, 0.0704], ["N", 0.5, 0.0, 0.0704], ["N", 0.6667, 0.3333, 0.0704], ["N", 0.8333, 0.6667, 0.0704], ["N", 0.8333, 0.1667, 0.0704], ["Ga", 0.0, 0.5, 0.1129], ["Ga", 0.1667, 0.8333, 0.1129], ["Ga", 0.0, 0.0, 0.1129], ["Ga", 0.1667, 0.3333, 0.1129], ["Ga", 0.3333, 0.6667, 0.1129], ["Ga", 0.3333, 0.1667, 0.1129], ["Ga", 0.5, 0.5, 0.1129], ["Ga", 0.6667, 0.8333, 0.1129], ["Ga", 0.5, 0.0, 0.1129], ["Ga", 0.6667, 0.3333, 0.1129], ["Ga", 0.8333, 0.6667, 0.1129], ["Ga", 0.8333, 0.1667, 0.1129], ["N", 0.1667, 0.6667, 0.1268], ["N", 0.3333, 1.0, 0.1268], ["N", 0.1667, 0.1667, 0.1268], ["N", 0.3333, 0.5, 0.1268], ["N", 0.5, 0.8333, 0.1268], ["N", 0.5, 0.3333, 0.1268], ["N", 0.6667, 0.6667, 0.1268], ["N", 0.8333, 1.0, 0.1268], ["N", 0.6667, 0.1667, 0.1268], ["N", 0.8333, 0.5, 0.1268], ["N", 0.0, 0.8333, 0.1268], ["N", 1.0, 0.3333, 0.1268], ["Ga", 0.1667, 0.6667, 0.1694], ["Ga", 0.3333, 1.0, 0.1694], ["Ga", 0.1667, 0.1667, 0.1694], ["Ga", 0.3333, 0.5, 0.1694], ["Ga", 0.5, 0.8333, 0.1694], ["Ga", 0.5, 0.3333, 0.1694], ["Ga", 0.6667, 0.6667, 0.1694], ["Ga", 0.8333, 1.0, 0.1694], ["Ga", 0.6667, 0.1667, 0.1694], ["Ga", 0.8333, 0.5, 0.1694], ["Ga", 0.0, 0.8333, 0.1694], ["Ga", 1.0, 0.3333, 0.1694], ["N", 0.0, 0.5, 0.1833], ["N", 0.1667, 0.8333, 0.1833], ["N", 0.0, 0.0, 0.1833], ["N", 0.1667, 0.3333, 0.1833], ["N", 0.3333, 0.6667, 0.1833], ["N", 0.3333, 0.1667, 0.1833], ["N", 0.5, 0.5, 0.1833], ["N", 0.6667, 0.8333, 0.1833], ["N", 0.5, 0.0, 0.1833], ["N", 0.6667, 0.3333, 0.1833], ["N", 0.8333, 0.6667, 0.1833], ["N", 0.8333, 0.1667, 0.1833], ["Ga", 0.0, 0.5, 0.2258], ["Ga", 0.1667, 0.8333, 0.2258], ["Ga", 0.0, 0.0, 0.2258], ["Ga", 0.1667, 0.3333, 0.2258], ["Ga", 0.3333, 0.6667, 0.2258], ["Ga", 0.3333, 0.1667, 0.2258], ["Ga", 0.5, 0.5, 0.2258], ["Ga", 0.6667, 0.8333, 0.2258], ["Ga", 0.5, 0.0, 0.2258], ["Ga", 0.6667, 0.3333, 0.2258], ["Ga", 0.8333, 0.6667, 0.2258], ["Ga", 0.8333, 0.1667, 0.2258], ["N", 0.1667, 0.6667, 0.2397], ["N", 0.3333, 1.0, 0.2397], ["N", 0.1667, 0.1667, 0.2397], ["N", 0.3333, 0.5, 0.2397], ["N", 0.5, 0.8333, 0.2397], ["N", 0.5, 0.3333, 0.2397], ["N", 0.6667, 0.6667, 0.2397], ["N", 0.8333, 1.0, 0.2397], ["N", 0.6667, 0.1667, 0.2397], ["N", 0.8333, 0.5, 0.2397], ["N", 0.0, 0.8333, 0.2397], ["N", 1.0, 0.3333, 0.2397], ["H", 0.3333, 1.0, 0.2619], ["H", 0.1667, 0.1667, 0.2619], ["H", 0.3333, 0.5, 0.2619], ["H", 0.5, 0.8333, 0.2619], ["H", 0.6667, 0.6667, 0.2619], ["H", 0.6667, 0.1667, 0.2619], ["H", 0.8333, 0.5, 0.2619], ["H", 0.0, 0.8333, 0.2619], ["H", 1.0, 0.3333, 0.2619], ["N", 0.3273, 0.6648, 0.955], ["Sm", 0.0275, 0.5032, 0.8172], ["Al", 0.275, 0.9587, 0.6755], ["Al", 0.7169, 0.7096, 0.6699], ["O", 0.4237, 0.1882, 0.82], ["Al", 0.8376, 0.2904, 0.7675], ["Al", 0.3857, 0.7806, 0.7113], ["O", 0.2124, 0.6059, 0.7811], ["O", 0.6796, 0.855, 0.794], ["Al", 0.9835, 0.8882, 0.7221], ["Al", 0.4005, 0.5572, 0.6744], ["Al", 0.7199, 0.466, 0.789], ["O", 0.1233, 0.679, 0.7381], ["Al", 0.2991, 0.1477, 0.7243], ["N", 0.831, 0.2987, 0.9053], ["Al", 0.933, 0.5813, 0.7359], ["Al", 0.935, 0.7628, 0.7868], ["O", 0.1229, 0.2991, 0.6522], ["O", 0.9958, 0.464, 0.9604], ["O", 0.9694, 0.435, 0.7493], ["O", 0.5317, 0.8464, 0.8551], ["O", 0.7417, 0.3686, 0.6469], ["O", 0.0635, 0.9722, 0.8596], ["N", 0.2537, 0.55, 0.702], ["O", 0.9374, 0.7534, 0.7479], ["O", 0.9597, 0.8392, 0.9103], ["Al", 0.161, 0.4938, 0.9447], ["Sm", 0.6086, 0.1888, 0.6744], ["O", 0.6193, 0.67, 0.7495], ["O", 0.4315, 0.2213, 0.7529], ["Al", 0.5039, 0.1902, 0.9413], ["Al", 0.4995, 0.6735, 0.9445], ["O", 0.0985, 0.9126, 0.6929], ["O", 0.1697, 0.3928, 0.8116], ["O", 0.0014, 0.2001, 0.7045], ["O", 0.6554, 0.802, 0.6479], ["O", 0.491, 0.0355, 0.9617], ["Al", 0.8311, 0.3203, 0.9463], ["Al", 0.2061, 0.4006, 0.8517], ["O", 0.6448, 0.8252, 0.9612], ["O", 0.0106, 0.6134, 0.9124], ["O", 0.7318, 0.1713, 0.7383], ["O", 0.3304, 0.632, 0.6487], ["O", 0.5116, 0.9793, 0.6499], ["O", 0.4672, 0.6027, 0.8085], ["N", 0.1633, 0.8555, 0.9551], ["Al", 0.6354, 0.8343, 0.8822], ["O", 0.2806, 0.7666, 0.8908], ["O", 0.3811, 0.0552, 0.7083], ["O", 0.7597, 0.4799, 0.752], ["N", 0.8448, 0.6799, 0.6503], ["O", 0.4407, 0.4513, 0.65], ["Al", 0.6609, 0.137, 0.8926], ["O", 0.0398, 0.6909, 0.797], ["N", 0.3193, 0.3032, 0.7049], ["O", 0.8207, 0.9533, 0.74], ["O", 0.4941, 0.0864, 0.9087], ["Al", 0.1478, 0.0261, 0.7786], ["Al", 0.1557, 0.5342, 0.7442], ["O", 0.1736, 0.3494, 0.9591], ["N", 0.676, 0.3332, 0.9564], ["O", 0.2768, 0.7973, 0.6849], ["O", 0.567, 0.6193, 0.693], ["O", 0.2928, 0.3226, 0.8696], ["O", 0.3903, 0.8113, 0.8124], ["N", 0.1472, 0.4475, 0.9055], ["Al", 0.1804, 0.0277, 0.9491], ["O", 0.0166, 0.2823, 0.8562], ["N", 0.9727, 0.942, 0.7959], ["O", 0.985, 0.0005, 0.6494], ["O", 0.2186, 0.0934, 0.9126], ["Sm", 0.6593, 0.5111, 0.9317], ["Al", 0.4074, 0.2714, 0.7894], ["Al", 0.8447, 0.9799, 0.7788], ["Sm", 0.9346, 0.0553, 0.8417], ["O", 0.8237, 0.8182, 0.6988], ["O", 0.9812, 0.1167, 0.9016], ["Al", 0.9729, 0.1501, 0.6655], ["Sm", 0.8962, 0.7396, 0.8651], ["Al", 0.5862, 0.9104, 0.8178], ["O", 0.1548, 0.8632, 0.6449], ["O", 0.0224, 0.019, 0.9606], ["N", 0.7867, 0.348, 0.8017], ["N", 0.4854, 0.5081, 0.9553], ["Al", 0.1912, 0.6239, 0.671], ["O", 0.5481, 0.4393, 0.7847], ["O", 0.758, 0.5422, 0.8878], ["O", 0.5776, 0.3526, 0.6916], ["O", 0.5559, 0.0574, 0.8004], ["O", 0.0318, 0.5485, 0.6506], ["N", 0.2371, 0.5914, 0.8475], ["O", 0.7693, 0.642, 0.8022], ["Al", 0.0584, 0.0109, 0.8956], ["O", 0.6889, 0.9954, 0.9015], ["O", 0.3416, 0.1707, 0.9613], ["Al", 0.3514, 0.7991, 0.8546], ["Al", 0.418, 0.3053, 0.6725], ["O", 0.7807, 0.8487, 0.8628], ["Al", 0.6722, 0.7988, 0.7215], ["O", 0.7508, 0.0697, 0.8293], ["Al", 0.9902, 0.2833, 0.8943], ["O", 0.4872, 0.3113, 0.9128], ["O", 0.1851, 0.387, 0.7481], ["Al", 0.6886, 0.19, 0.8245], ["N", 0.7949, 0.1135, 0.6563], ["Al", 0.636, 0.9374, 0.6653], ["Al", 0.3255, 0.6214, 0.8107], ["O", 0.3386, 0.9554, 0.8499], ["Al", 0.0034, 0.8547, 0.6602], ["O", 0.1258, 0.0429, 0.74], ["Al", 0.2155, 0.7713, 0.7708], ["O", 0.5659, 0.7022, 0.9085], ["Sm", 0.5662, 0.4562, 0.7306], ["N", 0.5741, 0.8741, 0.7027], ["N", 0.3789, 0.1431, 0.6536], ["O", 0.8898, 0.5517, 0.6999], ["Al", 0.1458, 0.5932, 0.8842], ["O", 0.6291, 0.1993, 0.8593], ["Sm", 0.4924, 0.0473, 0.7507], ["Al", 0.3765, 0.0045, 0.8135], ["N", 0.9298, 0.1792, 0.7731], ["Sm", 0.4042, 0.1731, 0.8707], ["Sm", 0.3552, 0.8643, 0.9329], ["Al", 0.6149, 0.6601, 0.7885], ["Al", 0.8701, 0.4747, 0.8913], ["Al", 0.1845, 0.3474, 0.7103], ["O", 0.8302, 0.1704, 0.9611], ["O", 0.381, 0.825, 0.7478], ["Sm", 0.8247, 0.9962, 0.9392], ["Al", 0.8671, 0.5295, 0.6638], ["N", 0.2676, 0.9556, 0.7807], ["O", 0.8488, 0.6615, 0.9584], ["Sm", 0.306, 0.3395, 0.9215], ["Al", 0.8734, 0.1327, 0.733], ["Al", 0.9984, 0.7357, 0.9358], ["O", 0.9809, 0.5481, 0.8608], ["O", 0.2256, 0.2085, 0.787], ["Al", 0.1236, 0.2889, 0.7803]]}, "structure_after_r2scan": {"lattice_angstrom": [[9.567, 5.524, 0.0], [-9.567, 5.524, 0.0], [0.0, 0.0, 46.004]], "sites_fractional": [["Ga", 0.005, 0.5, 0.6093], ["Ga", 0.1661, 0.833, 0.6061], ["Ga", 0.0004, 0.003, 0.6078], ["Ga", 0.1616, 0.3261, 0.6124], ["Ga", 0.3357, 0.6615, 0.6079], ["Ga", 0.3384, 0.1554, 0.6136], ["Ga", 0.4892, 0.4868, 0.609], ["Ga", 0.6671, 0.8262, 0.6069], ["Ga", 0.498, 0.9939, 0.6096], ["Ga", 0.6762, 0.337, 0.6083], ["Ga", 0.8322, 0.6654, 0.6084], ["Ga", 0.8221, 0.1569, 0.6144], ["N", 0.1704, 0.666, 0.5953], ["N", 0.3359, 0.9955, 0.5946], ["N", 0.1734, 0.1658, 0.5972], ["N", 0.3262, 0.4905, 0.5954], ["N", 0.5008, 0.8286, 0.5952], ["N", 0.5025, 0.328, 0.5968], ["N", 0.6595, 0.6551, 0.5956], ["N", 0.8311, 0.998, 0.5955], ["N", 0.665, 0.1633, 0.5964], ["N", 0.8413, 0.5044, 0.5947], ["N", 0.9967, 0.8337, 0.5945], ["N", 0.9932, 0.3261, 0.5979], ["Ga", 0.167, 0.6663, 0.553], ["Ga", 0.3347, 0.001, 0.5531], ["Ga", 0.169, 0.1676, 0.5544], ["Ga", 0.3317, 0.4979, 0.5533], ["Ga", 0.4998, 0.8333, 0.553], ["Ga", 0.4998, 0.3318, 0.554], ["Ga", 0.6655, 0.6646, 0.553], ["Ga", 0.8334, 0.0011, 0.5533], ["Ga", 0.6673, 0.166, 0.554], ["Ga", 0.8347, 0.5008, 0.5528], ["Ga", 0.9992, 0.8338, 0.5526], ["Ga", 0.9986, 0.3314, 0.5547], ["N", 0.0, 0.5, 0.5395], ["N", 0.1667, 0.8333, 0.5395], ["N", 0.0, 0.0, 0.5395], ["N", 0.1667, 0.3333, 0.5395], ["N", 0.3333, 0.6667, 0.5395], ["N", 0.3333, 0.1667, 0.5395], ["N", 0.5, 0.5, 0.5395], ["N", 0.6667, 0.8333, 0.5395], ["N", 0.5, 0.0, 0.5395], ["N", 0.6667, 0.3333, 0.5395], ["N", 0.8333, 0.6667, 0.5395], ["N", 0.8333, 0.1667, 0.5395], ["Ga", 0.0, 0.5, 0.497], ["Ga", 0.1667, 0.8333, 0.497], ["Ga", 0.0, 0.0, 0.497], ["Ga", 0.1667, 0.3333, 0.497], ["Ga", 0.3333, 0.6667, 0.497], ["Ga", 0.3333, 0.1667, 0.497], ["Ga", 0.5, 0.5, 0.497], ["Ga", 0.6667, 0.8333, 0.497], ["Ga", 0.5, 0.0, 0.497], ["Ga", 0.6667, 0.3333, 0.497], ["Ga", 0.8333, 0.6667, 0.497], ["Ga", 0.8333, 0.1667, 0.497], ["N", 0.1667, 0.6667, 0.4831], ["N", 0.3333, 1.0, 0.4831], ["N", 0.1667, 0.1667, 0.4831], ["N", 0.3333, 0.5, 0.4831], ["N", 0.5, 0.8333, 0.4831], ["N", 0.5, 0.3333, 0.4831], ["N", 0.6667, 0.6667, 0.4831], ["N", 0.8333, 1.0, 0.4831], ["N", 0.6667, 0.1667, 0.4831], ["N", 0.8333, 0.5, 0.4831], ["N", 0.0, 0.8333, 0.4831], ["N", 1.0, 0.3333, 0.4831], ["Ga", 0.1667, 0.6667, 0.4405], ["Ga", 0.3333, 1.0, 0.4405], ["Ga", 0.1667, 0.1667, 0.4405], ["Ga", 0.3333, 0.5, 0.4405], ["Ga", 0.5, 0.8333, 0.4405], ["Ga", 0.5, 0.3333, 0.4405], ["Ga", 0.6667, 0.6667, 0.4405], ["Ga", 0.8333, 1.0, 0.4405], ["Ga", 0.6667, 0.1667, 0.4405], ["Ga", 0.8333, 0.5, 0.4405], ["Ga", 0.0, 0.8333, 0.4405], ["Ga", 1.0, 0.3333, 0.4405], ["N", 0.0, 0.5, 0.4266], ["N", 0.1667, 0.8333, 0.4266], ["N", 0.0, 0.0, 0.4266], ["N", 0.1667, 0.3333, 0.4266], ["N", 0.3333, 0.6667, 0.4266], ["N", 0.3333, 0.1667, 0.4266], ["N", 0.5, 0.5, 0.4266], ["N", 0.6667, 0.8333, 0.4266], ["N", 0.5, 0.0, 0.4266], ["N", 0.6667, 0.3333, 0.4266], ["N", 0.8333, 0.6667, 0.4266], ["N", 0.8333, 0.1667, 0.4266], ["Ga", 0.0, 0.5, 0.3841], ["Ga", 0.1667, 0.8333, 0.3841], ["Ga", 0.0, 0.0, 0.3841], ["Ga", 0.1667, 0.3333, 0.3841], ["Ga", 0.3333, 0.6667, 0.3841], ["Ga", 0.3333, 0.1667, 0.3841], ["Ga", 0.5, 0.5, 0.3841], ["Ga", 0.6667, 0.8333, 0.3841], ["Ga", 0.5, 0.0, 0.3841], ["Ga", 0.6667, 0.3333, 0.3841], ["Ga", 0.8333, 0.6667, 0.3841], ["Ga", 0.8333, 0.1667, 0.3841], ["N", 0.1667, 0.6667, 0.3702], ["N", 0.3333, 1.0, 0.3702], ["N", 0.1667, 0.1667, 0.3702], ["N", 0.3333, 0.5, 0.3702], ["N", 0.5, 0.8333, 0.3702], ["N", 0.5, 0.3333, 0.3702], ["N", 0.6667, 0.6667, 0.3702], ["N", 0.8333, 1.0, 0.3702], ["N", 0.6667, 0.1667, 0.3702], ["N", 0.8333, 0.5, 0.3702], ["N", 0.0, 0.8333, 0.3702], ["N", 1.0, 0.3333, 0.3702], ["H", 0.3333, 1.0, 0.348], ["H", 0.1667, 0.1667, 0.348], ["H", 0.3333, 0.5, 0.348], ["H", 0.5, 0.8333, 0.348], ["H", 0.6667, 0.6667, 0.348], ["H", 0.6667, 0.1667, 0.348], ["H", 0.8333, 0.5, 0.348], ["H", 0.0, 0.8333, 0.348], ["H", 1.0, 0.3333, 0.348], ["Ga", 0.9998, 0.5, 0.0015], ["Ga", 0.1652, 0.8365, 0.9984], ["Ga", 0.0051, 0.0056, 0.002], ["Ga", 0.1693, 0.3374, 0.0005], ["Ga", 0.3339, 0.6702, 0.9981], ["Ga", 0.3403, 0.174, 0.0027], ["Ga", 0.497, 0.5019, 0.9963], ["Ga", 0.6606, 0.8322, 0.0023], ["Ga", 0.5014, 0.0096, 0.0011], ["Ga", 0.6703, 0.3392, 0.998], ["Ga", 0.8329, 0.672, 0.0008], ["Ga", 0.8337, 0.1705, 0.0013], ["N", 0.1666, 0.6703, 0.0128], ["N", 0.33, 0.0013, 0.0147], ["N", 0.1713, 0.1728, 0.0147], ["N", 0.3351, 0.5054, 0.0139], ["N", 0.4962, 0.8384, 0.0142], ["N", 0.5058, 0.3414, 0.0135], ["N", 0.6639, 0.6666, 0.014], ["N", 0.8336, 0.0013, 0.0133], ["N", 0.6695, 0.1731, 0.0147], ["N", 0.8354, 0.5048, 0.0138], ["N", 0.0013, 0.8371, 0.0145], ["N", 0.0013, 0.334, 0.015], ["Ga", 0.1674, 0.6677, 0.0558], ["Ga", 0.3323, 0.9994, 0.0566], ["Ga", 0.1677, 0.1682, 0.0569], ["Ga", 0.3345, 0.5012, 0.0558], ["Ga", 0.4983, 0.8336, 0.0564], ["Ga", 0.502, 0.3359, 0.056], ["Ga", 0.6655, 0.6653, 0.0562], ["Ga", 0.8333, 0.0002, 0.0565], ["Ga", 0.6668, 0.1679, 0.0566], ["Ga", 0.8331, 0.5001, 0.0562], ["Ga", 0.0006, 0.8333, 0.0566], ["Ga", 0.0006, 0.3334, 0.0569], ["N", 0.0, 0.5, 0.0704], ["N", 0.1667, 0.8333, 0.0704], ["N", 0.0, 0.0, 0.0704], ["N", 0.1667, 0.3333, 0.0704], ["N", 0.3333, 0.6667, 0.0704], ["N", 0.3333, 0.1667, 0.0704], ["N", 0.5, 0.5, 0.0704], ["N", 0.6667, 0.8333, 0.0704], ["N", 0.5, 0.0, 0.0704], ["N", 0.6667, 0.3333, 0.0704], ["N", 0.8333, 0.6667, 0.0704], ["N", 0.8333, 0.1667, 0.0704], ["Ga", 0.0, 0.5, 0.1129], ["Ga", 0.1667, 0.8333, 0.1129], ["Ga", 0.0, 0.0, 0.1129], ["Ga", 0.1667, 0.3333, 0.1129], ["Ga", 0.3333, 0.6667, 0.1129], ["Ga", 0.3333, 0.1667, 0.1129], ["Ga", 0.5, 0.5, 0.1129], ["Ga", 0.6667, 0.8333, 0.1129], ["Ga", 0.5, 0.0, 0.1129], ["Ga", 0.6667, 0.3333, 0.1129], ["Ga", 0.8333, 0.6667, 0.1129], ["Ga", 0.8333, 0.1667, 0.1129], ["N", 0.1667, 0.6667, 0.1268], ["N", 0.3333, 1.0, 0.1268], ["N", 0.1667, 0.1667, 0.1268], ["N", 0.3333, 0.5, 0.1268], ["N", 0.5, 0.8333, 0.1268], ["N", 0.5, 0.3333, 0.1268], ["N", 0.6667, 0.6667, 0.1268], ["N", 0.8333, 1.0, 0.1268], ["N", 0.6667, 0.1667, 0.1268], ["N", 0.8333, 0.5, 0.1268], ["N", 0.0, 0.8333, 0.1268], ["N", 1.0, 0.3333, 0.1268], ["Ga", 0.1667, 0.6667, 0.1694], ["Ga", 0.3333, 1.0, 0.1694], ["Ga", 0.1667, 0.1667, 0.1694], ["Ga", 0.3333, 0.5, 0.1694], ["Ga", 0.5, 0.8333, 0.1694], ["Ga", 0.5, 0.3333, 0.1694], ["Ga", 0.6667, 0.6667, 0.1694], ["Ga", 0.8333, 1.0, 0.1694], ["Ga", 0.6667, 0.1667, 0.1694], ["Ga", 0.8333, 0.5, 0.1694], ["Ga", 0.0, 0.8333, 0.1694], ["Ga", 1.0, 0.3333, 0.1694], ["N", 0.0, 0.5, 0.1833], ["N", 0.1667, 0.8333, 0.1833], ["N", 0.0, 0.0, 0.1833], ["N", 0.1667, 0.3333, 0.1833], ["N", 0.3333, 0.6667, 0.1833], ["N", 0.3333, 0.1667, 0.1833], ["N", 0.5, 0.5, 0.1833], ["N", 0.6667, 0.8333, 0.1833], ["N", 0.5, 0.0, 0.1833], ["N", 0.6667, 0.3333, 0.1833], ["N", 0.8333, 0.6667, 0.1833], ["N", 0.8333, 0.1667, 0.1833], ["Ga", 0.0, 0.5, 0.2258], ["Ga", 0.1667, 0.8333, 0.2258], ["Ga", 0.0, 0.0, 0.2258], ["Ga", 0.1667, 0.3333, 0.2258], ["Ga", 0.3333, 0.6667, 0.2258], ["Ga", 0.3333, 0.1667, 0.2258], ["Ga", 0.5, 0.5, 0.2258], ["Ga", 0.6667, 0.8333, 0.2258], ["Ga", 0.5, 0.0, 0.2258], ["Ga", 0.6667, 0.3333, 0.2258], ["Ga", 0.8333, 0.6667, 0.2258], ["Ga", 0.8333, 0.1667, 0.2258], ["N", 0.1667, 0.6667, 0.2397], ["N", 0.3333, 1.0, 0.2397], ["N", 0.1667, 0.1667, 0.2397], ["N", 0.3333, 0.5, 0.2397], ["N", 0.5, 0.8333, 0.2397], ["N", 0.5, 0.3333, 0.2397], ["N", 0.6667, 0.6667, 0.2397], ["N", 0.8333, 1.0, 0.2397], ["N", 0.6667, 0.1667, 0.2397], ["N", 0.8333, 0.5, 0.2397], ["N", 0.0, 0.8333, 0.2397], ["N", 1.0, 0.3333, 0.2397], ["H", 0.3333, 1.0, 0.2619], ["H", 0.1667, 0.1667, 0.2619], ["H", 0.3333, 0.5, 0.2619], ["H", 0.5, 0.8333, 0.2619], ["H", 0.6667, 0.6667, 0.2619], ["H", 0.6667, 0.1667, 0.2619], ["H", 0.8333, 0.5, 0.2619], ["H", 0.0, 0.8333, 0.2619], ["H", 1.0, 0.3333, 0.2619], ["N", 0.3293, 0.6649, 0.9557], ["Sm", 0.0229, 0.4892, 0.818], ["Al", 0.2717, 0.9565, 0.675], ["Al", 0.7126, 0.7065, 0.6696], ["O", 0.4219, 0.1828, 0.8185], ["Al", 0.8344, 0.2887, 0.7666], ["Al", 0.3818, 0.7732, 0.7107], ["O", 0.209, 0.6006, 0.7813], ["O", 0.6798, 0.8568, 0.7934], ["Al", 0.9791, 0.8859, 0.7218], ["Al", 0.3966, 0.555, 0.6733], ["Al", 0.7161, 0.4631, 0.7889], ["O", 0.1188, 0.6746, 0.7382], ["Al", 0.2938, 0.1447, 0.7236], ["N", 0.8348, 0.3026, 0.9049], ["Al", 0.9299, 0.5766, 0.7355], ["Al", 0.9325, 0.7586, 0.7858], ["O", 0.1227, 0.2997, 0.6518], ["O", 0.9995, 0.4677, 0.9611], ["O", 0.9683, 0.4318, 0.749], ["O", 0.5339, 0.8461, 0.8545], ["O", 0.7424, 0.3669, 0.6465], ["O", 0.0754, 0.9773, 0.8596], ["N", 0.2537, 0.5501, 0.7014], ["O", 0.9342, 0.7495, 0.747], ["O", 0.9491, 0.8493, 0.9112], ["Al", 0.1629, 0.4966, 0.946], ["Sm", 0.6144, 0.1872, 0.6767], ["O", 0.6186, 0.6746, 0.7493], ["O", 0.4256, 0.2172, 0.752], ["Al", 0.5106, 0.1967, 0.9413], ["Al", 0.5027, 0.6772, 0.9447], ["O", 0.0938, 0.9082, 0.6927], ["O", 0.1689, 0.3823, 0.8105], ["O", 0.0022, 0.2016, 0.704], ["O", 0.654, 0.8007, 0.6476], ["O", 0.492, 0.042, 0.9623], ["Al", 0.8366, 0.3268, 0.9459], ["Al", 0.2147, 0.3993, 0.849], ["O", 0.6384, 0.829, 0.9624], ["O", 0.9497, 0.6029, 0.9176], ["O", 0.7348, 0.1727, 0.7365], ["O", 0.3276, 0.6309, 0.6481], ["O", 0.5117, 0.9773, 0.6494], ["O", 0.4689, 0.6008, 0.8078], ["N", 0.1582, 0.8558, 0.9559], ["Al", 0.6419, 0.8408, 0.8812], ["O", 0.277, 0.7602, 0.8895], ["O", 0.3755, 0.0529, 0.7076], ["O", 0.7591, 0.4774, 0.7521], ["N", 0.8422, 0.6775, 0.6502], ["O", 0.4375, 0.4496, 0.6493], ["Al", 0.6663, 0.1426, 0.8921], ["O", 0.0347, 0.6858, 0.7971], ["N", 0.3153, 0.3, 0.7039], ["O", 0.8221, 0.9534, 0.7394], ["O", 0.502, 0.091, 0.9089], ["Al", 0.1462, 0.0211, 0.7777], ["Al", 0.1541, 0.5324, 0.7442], ["O", 0.1741, 0.3527, 0.9606], ["N", 0.6818, 0.3396, 0.9565], ["O", 0.2748, 0.7954, 0.6847], ["O", 0.5614, 0.6198, 0.6924], ["O", 0.2925, 0.3194, 0.8681], ["O", 0.3916, 0.8097, 0.8118], ["N", 0.1492, 0.4518, 0.9071], ["Al", 0.1849, 0.0319, 0.9496], ["O", 0.0233, 0.3009, 0.8559], ["N", 0.9716, 0.9374, 0.7951], ["O", 0.986, 0.0006, 0.6493], ["O", 0.2208, 0.0884, 0.9128], ["Sm", 0.6735, 0.5242, 0.9285], ["Al", 0.405, 0.267, 0.7885], ["Al", 0.8457, 0.9791, 0.7783], ["Sm", 0.9482, 0.0688, 0.8409], ["O", 0.819, 0.8146, 0.6985], ["O", 0.9926, 0.1273, 0.8999], ["Al", 0.9744, 0.1502, 0.6652], ["Sm", 0.898, 0.7382, 0.861], ["Al", 0.5887, 0.9127, 0.8175], ["O", 0.1509, 0.8593, 0.6448], ["O", 0.0317, 0.029, 0.9616], ["N", 0.7801, 0.343, 0.8008], ["N", 0.4922, 0.5133, 0.9552], ["Al", 0.1889, 0.6232, 0.6704], ["O", 0.5448, 0.4352, 0.7845], ["O", 0.7473, 0.5286, 0.8795], ["O", 0.5764, 0.3568, 0.6899], ["O", 0.5543, 0.0535, 0.8003], ["O", 0.0303, 0.5474, 0.65], ["N", 0.2505, 0.588, 0.8465], ["O", 0.7669, 0.6414, 0.8017], ["Al", 0.0615, 0.0135, 0.8953], ["O", 0.6971, 0.0025, 0.8996], ["O", 0.3451, 0.1763, 0.9614], ["Al", 0.3543, 0.7981, 0.8535], ["Al", 0.4148, 0.3027, 0.6715], ["O", 0.7857, 0.8554, 0.8615], ["Al", 0.6706, 0.8008, 0.7212], ["O", 0.7519, 0.0721, 0.8289], ["Al", 0.9947, 0.2904, 0.8942], ["O", 0.4919, 0.313, 0.9132], ["O", 0.1867, 0.3871, 0.7474], ["Al", 0.6843, 0.1878, 0.8241], ["N", 0.7958, 0.111, 0.6561], ["Al", 0.6353, 0.9359, 0.665], ["Al", 0.3306, 0.6238, 0.8094], ["O", 0.3387, 0.9507, 0.8491], ["Al", 0.0005, 0.8528, 0.6601], ["O", 0.1219, 0.0404, 0.7394], ["Al", 0.2095, 0.7648, 0.771], ["O", 0.5758, 0.7143, 0.9089], ["Sm", 0.559, 0.4556, 0.7304], ["N", 0.5722, 0.877, 0.7028], ["N", 0.3724, 0.1387, 0.6534], ["O", 0.888, 0.5416, 0.6995], ["Al", 0.1636, 0.5849, 0.8814], ["O", 0.6306, 0.2006, 0.8589], ["Sm", 0.491, 0.0392, 0.7498], ["Al", 0.374, 0.9998, 0.8128], ["N", 0.9286, 0.1774, 0.7725], ["Sm", 0.4015, 0.1734, 0.8703], ["Sm", 0.3535, 0.8652, 0.9327], ["Al", 0.6172, 0.664, 0.7881], ["Al", 0.8679, 0.4768, 0.8903], ["Al", 0.184, 0.3482, 0.7095], ["O", 0.8335, 0.1743, 0.9605], ["O", 0.374, 0.8107, 0.7474], ["Sm", 0.8265, 0.9891, 0.9384], ["Al", 0.8654, 0.5275, 0.6634], ["N", 0.2639, 0.9489, 0.7802], ["O", 0.8394, 0.6891, 0.961], ["Sm", 0.306, 0.3402, 0.9227], ["Al", 0.8751, 0.1328, 0.7324], ["Al", 0.9848, 0.7484, 0.938], ["O", 0.0009, 0.5569, 0.8637], ["O", 0.223, 0.2027, 0.7862], ["Al", 0.1228, 0.284, 0.7789]]}, "definitions": "The barrier for holes is the channel's valence edge less the insulator's, and that for electrons is the insulator's conduction edge less the channel's. By our own rule, the glass's valence edge passes over one filled level for every 20 anions, which in oxides usually puts it 0.2 to 0.7 eV under the highest, and with nitrogen can put it further. Its conduction edge passes over up to as many empty levels that are spread over fewer than ten atoms.", "run_times": ["r²SCAN and HSE06 on the channel's crystal in our DFT code (4 atoms): 11 s on 16 vCPUs (Intel Xeon).", "melt, quench and vibrations of the glass with PET-MAD, 6 runs (118 atoms): 1,243 to 2,029 s each on 4 vCPUs (AMD EPYC, Intel Xeon).", "r²SCAN relaxation of the glass in our DFT code, 6 runs (118 atoms): 107 to 232 s each on 16 vCPUs (AMD EPYC, Intel Xeon).", "levels of the glass in our DFT code, once with HSE06 and twice with dielectric-dependent PBE0, 6 runs (118 atoms): 180 to 576 s each on 16 vCPUs (AMD EPYC, Intel Xeon).", "melt and quench of the insulator on the channel with PET-MAD, 10 runs (306 atoms): 788 to 1,403 s each on 16 vCPUs (AMD EPYC, Intel Xeon).", "r²SCAN relaxation of the stack in our DFT code, 10 runs (396 atoms): 362 to 858 s each on 16 vCPUs (AMD EPYC, Intel Xeon)."]}